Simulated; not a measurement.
{"formula": "TlHP2O7", "space_group": "P2_1/c", "property": "lattice thermal conductivity", "of": {"temperature_K": 300}, "method": {"name": "the phonons' Boltzmann equation with three-phonon, four-phonon and isotope scattering, and wave-like tunnelling between branches, on forces from r²SCAN", "program": "The DFT code, phono3py 4.13 and FourPhonon 1.3, with our own scripts for the force constants", "known_error": "In our tests near 300 K, some in PBEsol, crystals that were too anharmonic for this method or had imaginary modes came out at 0.3 to 4 times the measured value."}, "notes": ["Wavevectors q are in the reciprocal axes of the conventional cell.", "The vibrations are calculated without spin–orbit coupling, which can shift them with such heavy atoms.", "The remaining notes are on the crystal's structure and ground state.", "The gap in r²SCAN is typically 20 to 30% too narrow, by our tests."], "caution": "Some of these results are doubtful; see the notes after them.", "values": {"conductivity_W_per_m_K": null}, "structure": {"cell": {"a": 7.278, "b": 9.026, "c": 9.928, "beta": 119.35}, "sites": [["Tl", "4e", 0.0246, 0.2074, -0.0011], ["H", "4e", 0.444, 0.5558, 0.7892], ["P", "4e", 0.0606, 0.0067, 0.7358], ["P", "4e", 0.442, 0.6415, 0.2675], ["O", "4e", -0.0031, 0.5067, 0.3631], ["O", "4e", 0.0606, 0.1709, 0.7036], ["O", "4e", 0.0708, 0.0855, 0.4049], ["O", "4e", 0.2992, 0.5528, 0.3208], ["O", "4e", 0.3221, 0.7235, 0.6735], ["O", "4e", 0.3641, 0.1808, 0.0845], ["O", "4e", 0.4833, 0.5368, 0.1609]], "relaxed_in": "r²SCAN", "starting_structure": "a measured one from the Crystallography Open Database"}, "ground_state": {"method": "r²SCAN", "program": "dft", "energy_above_hull_meV_per_atom": 0, "magnetic_order": "none"}, "notes_on_the_results": {"notes": ["The conductivity isn't settled, since the calculation gives its phonons a mean width of 15.3% of their frequencies, counting none as over 100%, which is too wide for the method, whose limit is 8%. That width may be the method's error, since the crystal has stiff bonds, with phonons up to 3430 cm⁻¹, and where such bonds swing, as in a molecular ion, this method can overstate four-phonon scattering. Without four-phonon scattering, whose calculated rates are unsure once they are so high, the mean width would be 3.9%. The fitted force constants give no imaginary phonon.", "The solution itself came to 0.78 W/(m K), as a mean over directions. That and the figures below may be far off, and count as no values. In our tests, crystals that were too anharmonic mostly came out at 0.4 to 0.9 times their measured conductivities, but CuI at 4 times. The force constants were fitted to the forces in 70 randomly displaced supercells, with Born charges found by perturbation theory with r²SCAN.", "By direction, the solution came to 0.74 W/(m K) along a, 0.89 along b and 0.66 along c, and its principal values are 0.65, 0.80 and 0.89. The lowest lies 11° from c.", "The heat capacity is 1.99 MJ/(m³ K). In displacements as large as classical thermal motion's, the cubic forces are 14% of the harmonic ones. The strongest bonds set that figure, which says little of a loosely held atom. Over all the modes, most of which carry little heat, the phonons' widths are on average 15.3% of their frequencies, and would be 3.9% without four-phonon scattering. Four-phonon collisions make 47% of the scattering of those that carry the heat.", "Half of the heat is carried by phonons below 41 cm⁻¹, and nine tenths below 279, in a spectrum that reaches 3430 and whose widest gap runs from 1243 to 3395. Half is carried by free paths of over 1.7 nm, in modes that hold 0.89% of the heat capacity. Half is carried by phonons that are faster than 1.7 km/s, and half by those that live longer than 1.1 ps. These medians follow whichever modes still carry the heat, so more scattering can raise them.", "By frequency, in steps of 100 cm⁻¹ from zero, the shares of the heat are 67, 16, 8, 2, 2 and 2%, with 3% above 600. By branch, counted from the lowest at each wavevector, the first 6 carry 24, 23, 6, 3, 1 and 1%, and the other 126 together 43%.", "These are the 8 modes with the largest shares of the heat on this mesh of 125 wavevectors, each with its number of equivalent wavevectors, its frequency, speed and lifetime, and their joint share: branch 2 at q = (1/5, 0, −1/5), ×2, 27 cm⁻¹, 3.5 km/s, 5.9 ps, 7.7%; branch 1 at q = (0, 0, 1/5), ×2, 18 cm⁻¹, 2.4 km/s, 10 ps, 5.1%; branch 1 at q = (0, 1/5, 0), ×2, 16 cm⁻¹, 2.2 km/s, 9.4 ps, 3.8%; branch 1 at q = (1/5, 0, −1/5), ×2, 23 cm⁻¹, 2.3 km/s, 6.3 ps, 3.5%; branch 2 at q = (1/5, 1/5, −1/5), ×4, 30 cm⁻¹, 2.5 km/s, 3.2 ps, 3.5%; branch 3 at q = (1/5, 0, −1/5), ×2, 34 cm⁻¹, 3.4 km/s, 2.5 ps, 3.0%; branch 1 at q = (1/5, 0, 0), ×2, 18 cm⁻¹, 1.7 km/s, 7.6 ps, 2.2%; branch 1 at q = (1/5, 1/5, −1/5), ×4, 23 cm⁻¹, 1.6 km/s, 4.8 ps, 2.0%. The modes nearest Γ also stand for the longer waves that the mesh misses, so their shares, and those of the lowest frequencies, depend on the mesh. The four-phonon rates are sampled at random, so the lifetime and share of a mode that is scattered mostly that way can be far off.", "It would be 58% higher without four-phonon scattering, the same with one isotope of each element, and the same by relaxation times, which treat every collision as resisting the flow. Tunnelling between modes gives 70% of it, or 0.55 W/(m K), which is left out of the shares of the heat above. Our own correction for the longest sound waves, which phono3py's mesh samples poorly, gives 5% of the conductivity. In grains of 100 nm, whose walls scatter every phonon, it is 0.77 W/(m K), or 99% as much. That includes 0.55 W/(m K) of tunnelling, which was calculated again with the walls' scattering added to the modes' widths. Of the heat in those grains, tunnelling aside, half is carried below 47 cm⁻¹ and nine tenths below 290, and the lowest three branches carry 49%. With tunnelling, the conductivity within such a grain is 0.72 W/(m K) along a, 0.88 along b and 0.64 along c. Tunnelling isn't calculated again for the mean values without four-phonon scattering and with one isotope of each element, but is held at 0.55 W/(m K).", "By the fitted force constants, the lowest optical mode at Γ is 50 cm⁻¹, with 61% of its kinetic energy on Tl, 28% on O and 11% on P; and the lowest mode of the waves that double the cell, at q = (1/2, 0, 0), is 27 cm⁻¹, with 50% of its kinetic energy on Tl, 38% on O and 12% on P. Under 40 cm⁻¹ the fit can be off by tens of cm⁻¹, and can hide a weak instability. A mode can be low because its atoms are heavy, so these shares needn't show which atom is held most loosely.", "At 300 K its phonons are strongly damped. Heat then also shifts their frequencies, which is left out, and can change the value by a third or more. The widths and the four-phonon share may be too high, and the conductivity too low, since the crystal has stiff bonds, with phonons up to 3430 cm⁻¹, and where such bonds swing, as in a molecular ion, this method can overstate four-phonon scattering. Hydrogen's zero-point motion is large, and its effect on the force constants is left out. In our test, r²SCAN gave LiH 1.5 times its measured conductivity, and NaH 3 times a pressed pellet's.", "A separate calculation of its harmonic spectrum, by frozen waves, found no imaginary mode at its own wavevectors."]}, "run_times": {"this_property": ["Drawing of randomly displaced supercells: 7 s on 4 vCPUs (Intel Xeon).", "r²SCAN single point, 74 runs: from 5 s (132 atoms, 2 k-points) to 81 s (220 atoms, 4 k-points) on 16 vCPUs, summing to 33 min.", "r²SCAN DFPT permittivity and Born charges with their ground state (44 atoms, 24 k-points, further k-points of its own for the field's response): 39 s on 16 vCPUs (AMD EPYC).", "phono3py and FourPhonon, phonon Boltzmann transport with three-phonon scattering and randomly sampled four-phonon processes, after a fit of force constants to given forces (44 atoms, 125 three-phonon q-points): 20 min on 16 vCPUs (Intel Xeon).", "Together these used 14 vCPU-hours."]}}